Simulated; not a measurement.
{"formula": "CdZnSe2", "space_group": "P-4m2", "property": "second-order optical susceptibility", "method": {"name": "r²SCAN perturbation theory to third order, for the electrons at low frequency with the ions held, on the structure from r²SCAN+rVV10", "program": "The DFT code, with our own scripts for the figures over directions", "known_error": "In our tests on CdTe, ZnGeP₂, GaAs and ZnO, whose gaps in r²SCAN are under 1.5 eV, the largest entries were 1.2, 1.2, 1.35 and 3.2 times those measured with infrared light (ZnO's by Zu et al., arXiv:2304.14532), and a smaller entry was far rougher."}, "notes": ["The response has local fields but no excitons, and keeps r²SCAN's own gap, which is about 1.3 eV on its k-mesh, though a mesh can miss the band edges.", "d is half of χ⁽²⁾, in Voigt's notation with x, y and z along a, b and c. Symmetry, and Kleinman's at low frequency, gives the entries that aren't listed, and all change sign in the inverted crystal.", "A powder's d is Kurtz and Perry's root mean square over orientations, which ignores phase matching. The largest d is a size, without its sign.", "A direction in square brackets is a lattice vector's.", "The remaining notes are on the crystal's structure and ground state.", "The gap in r²SCAN+rVV10 is typically 20 to 30% too narrow, by our tests."], "values": {"powder_d_pm_per_V": 22.5, "largest_d_with_pump_and_harmonic_polarised_alike_pm_per_V": 30.8, "light_polarised_for_that_d": "along [201]", "d_pm_per_V": {"d31": -26.6}, "refractive_indices_for_light_polarised": {"across c": 2.546, "along c": 2.555}, "miller_ratio_pm_per_V": 0.136}, "structure": {"cell": {"a": 4.125, "c": 5.939}, "sites": [["Cd", "1a", 0, 0, 0], ["Zn", "1c", 0.5, 0.5, 0.5], ["Se", "2g", 0, 0.5, 0.2739]], "relaxed_in": "r²SCAN+rVV10", "starting_structure": "a calculated one from the Materials Project"}, "ground_state": {"method": "r²SCAN+rVV10", "program": "dft", "energy_above_hull_meV_per_atom": 14, "magnetic_order": "none"}, "notes_on_the_results": {"notes": ["Miller's ratio is the powder's d over the cube of the mean linear susceptibility. The run bounds its own numerical error at 0.02 pm/V in an entry of d.", "The remaining notes are on the crystal's structure and ground state.", "Another structure of this formula, one built by analogy in space group I-42d, lies 10 meV per atom below the crystal."]}, "run_times": {"this_property": ["r²SCAN DFPT Raman tensors and χ⁽²⁾ with their ground state (4 atoms, 144 k-points, 968-point k-mesh for the density and further k-points of its own for the field's response): 2.5 min on 16 vCPUs (AMD EPYC)."]}}